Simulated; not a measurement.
{"formula": "Sr2PtAgAl4", "space_group": "Amm2", "property": "orbital make-up of the electronic states", "method": {"name": "r²SCAN, with Löwdin's projections of the states", "program": "our DFT code", "known_error": "In our tests on 61 crystals, our DFT code and VASP agreed within 0.05 eV on a centre and 1 point on a share nine times in ten, but another choice of orbitals often changes a share by 10 to 60% of itself, and typically moves a centre by 0.1 eV, or by 0.3 for an early metal's d and 0.7 for a metal's p."}, "notes": ["Our DFT code projects the states on free atoms' orbitals, made orthogonal by Löwdin's method, and our own script averages over energy, so counts and shares are approximate.", "A shell's centre is the mean energy of the middle 80% of its filled states, over all its element's atoms, and its marks are the means around their 10% and 90% points. Its count includes its share of the bonds, so a formally empty shell has one too.", "Energies are from the Fermi level, and states are counted down to −12 eV, or −17 for Al 3p. A shell may have gaps between its marks, so its centre is a mean and needn't be a level. Weight in a distant band can pull a mark far out, and the centre too.", "Densities of states are of both spins, and are converged to about 5%, except beside narrow peaks and in dips. Those at the Fermi level are averaged over about 0.1 eV, so beside a steep edge they take in its tail.", "The rest of the states lies in shells that aren't named, such as most elements' outer s, or in no orbital, as between the atoms. Most metals' empty p shells aren't projected on, so their neighbours' counts and shares take in part of that weight.", "The empty d shell of Sr is projected on for the shares, and not for the counts.", "The d shell of Sr is wide enough to take in part of the neighbours' states, so its weight at the Fermi level can be too high.", "These states are calculated without spin–orbit coupling, which would split Pt 5d."], "values": {"filled_shells": {"Pt 5d": {"electrons_per_atom": 9.1, "centre_eV": -4.07, "lower_mark_eV": -5.5, "upper_mark_eV": -2.5}, "Ag 4d": {"electrons_per_atom": 9.7, "centre_eV": -5.97, "lower_mark_eV": -6.7, "upper_mark_eV": -5.1}, "Al 3p": {"electrons_per_atom": 2.5, "centre_eV": -2.71, "lower_mark_eV": -6.6, "upper_mark_eV": -0.4}}, "states_at_the_fermi_level_per_eV_per_atom": 0.43, "mean_states_per_eV_per_atom_in_ranges_from_the_fermi_level": {"−1.5 to 0 eV": 0.47, "−0.3 to 0 eV": 0.44, "0 to 0.3 eV": 0.41, "0 to 1.5 eV": 0.33}, "shares_at_the_fermi_level_percent": {"Al 3p": 49, "Sr 4d": 30, "Pt 5d": 5, "Ag 4d": 2, "the rest": 15}, "states_at_the_fermi_level_per_eV_per_atom_of_its_element": {"Sr 4d": 0.51, "Pt 5d": 0.18, "Ag 4d": 0.052, "Al 3p": 0.41}}, "structure": {"cell": {"a": 7.42, "b": 4.27, "c": 11.599}, "sites": [["Sr", "2a", 0, 0, 0], ["Sr", "2b", 0.5, 0, 0.0984], ["Pt", "2a", 0, 0, 0.2698], ["Ag", "2b", 0.5, 0, 0.8246], ["Al", "4c", 0.1811, 0, 0.7261], ["Al", "4c", 0.3019, 0, 0.3725]], "relaxed_in": "r²SCAN", "starting_structure": "a calculated one from the Open Quantum Materials Database"}, "ground_state": {"method": "r²SCAN", "program": "our DFT code", "energy_above_hull_meV_per_atom": 39, "magnetic_order": "none"}, "notes_on_the_results": {"notes": ["Within 1.5 eV of the Fermi level the density of states, per eV and atom and averaged over about 0.1 eV, is highest (0.61) at −1.20 eV. It stays above half of that from −2.53 to +0.53 eV, which reaches beyond those 1.5 eV. Within 1.5 eV of the Fermi level it is lowest (0.24) at +0.90 eV."]}, "run_times": {"this_property": ["Our DFT code, r²SCAN single point with density of states, 2 runs (8 atoms, 405 k-points, 2,304-point k-mesh for the density of states): 34 to 43 s each on 16 vCPUs (AMD EPYC).", "Of these, the runs added for the analysis of the shells (methods run: r²SCAN) used 11 vCPU-minutes.", "Of these, the runs added for the analysis of the Fermi level (methods run: r²SCAN) used 9.1 vCPU-minutes.", "A calculation may also rest on runs that weren't added for it."]}}